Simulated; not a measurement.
{"formula": "Rb2YIO6", "space_group": "R-3m", "property": "band gap", "method": {"name": "HSE06, without phonons or spin–orbit coupling, but for the values that name the coupling", "program": "dft", "known_error": "In our tests on 150 semiconductors to which it gave 1 to 4 eV, HSE06 missed the measured gap by 0.3 eV on average, and was up to about 1 eV too narrow in ionic ones."}, "notes": ["The change that spin–orbit coupling makes to the gap is from HSE06 made self-consistent with it."], "caution": "The crystal's structure or ground state is in some doubt; see the notes after the results.", "structure": {"cell": {"a": 6.14, "c": 29.706}, "sites": [["Rb", "6c", 0, 0, 0.1326], ["Rb", "6c", 0, 0, 0.2704], ["Y", "6c", 0, 0, 0.4002], ["I", "3a", 0, 0, 0], ["I", "3b", 0, 0, 0.5], ["O", "18h", 0.1402, 0.8598, 0.4609], ["O", "18h", 0.1455, 0.8545, 0.0362]], "relaxed_in": "r²SCAN", "starting_structure": "a calculated one from the Alexandria database"}, "values": {"band_gap_eV": 3.96, "gap_type": "direct", "valence_top_at": "Γ", "conduction_bottom_at": "Γ", "least_direct_gap_eV": 3.96, "band_gap_with_spin_orbit_eV": 3.96, "least_direct_gap_with_spin_orbit_eV": 3.96}, "ground_state": {"method": "r²SCAN", "program": "dft", "energy_above_hull_meV_per_atom": 27, "band_gap_eV": 2.79, "band_gap_with_spin_orbit_eV": 2.8, "magnetic_order": "none"}, "notes_on_the_results": {"notes": ["The remaining notes are on the crystal's structure and ground state.", "The crystal lies 27 meV per atom above another structure of this formula, one from our own calculations in space group Fm-3m."]}, "run_times": {"this_property": ["HSE06 single point, 2 runs (20 atoms): 11 s (16 k-points) and 16 s (32 k-points) on 16 vCPUs (Intel Xeon).", "HSE06+SOC single point (20 atoms, 16 k-points): 88 s on 16 vCPUs (Intel Xeon).", "Together these used 31 vCPU-minutes."]}}